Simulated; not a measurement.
{"material": "amorphous SiO₂/largely crystalline HfO₂ with an oxide layer of 50% Ba and 50% Pa", "family": "dipole layers between amorphous silica and largely crystalline hafnia", "design": {"dopant": "Ba", "codopant": "Pa", "share": 50}, "added_cations_1e14_per_cm2": {"Ba": 3.63, "Pa": 3.63}, "method": "Learned potentials made this structure. NEP89 quenched the two films, and PET-MAD relaxed them, and then, with every mass set to 25 u, melted the middle of the stack at 5000 K, held it at 3200 K for 4.5 ps, cooled it to 1400 K in 9 ps and then to 100 K, and relaxed it. r²SCAN at 500 eV (PAW, Γ point, dipole correction) then relaxed it for up to 12 steps, towards 0.12 eV/Å. Atoms tagged 0 stayed where the potentials put them, and those tagged 2 moved as one body. The undoped stacks' and crystalline oxides' values were calculated beforehand in the DFT code, with the same PAW files. A threshold shift is the vacuum step of a blank, which is the same stack with a layer of HfO₂, less this stack's.", "check_against_measurements": "This method missed its check: for six elements, differences between mean shifts were 0.32 V off, where 0.25 was allowed and predicting no change gives 0.44. That supports a large change's direction, and not its size. The other quantities are unchecked. No measured shift was compared for Ba. No measured shift was compared for Pa.", "limits": "There is no silicon channel, gate metal or fixed charge, and the layer was put at the interface by hand. The potentials have no explicit long-range electrostatics. PET-MAD's energies favour large dipoles more than r²SCAN's do, so it probably exaggerates differences between layers. The slab's free faces can set its gap. The melt's height is fixed by an assumed volume for each oxide, which the added thickness mostly repeats.", "note": "This is one small glass. Its step scatters from glass to glass by 0.6 to 1.2 V, depending on the layer, so only the mean of many is a prediction. A state's shares are as the DFT code divides it among the atoms, and another division would give other shares.", "zero_of_the_shifts": "The blank only adds HfO₂ to HfO₂, which should shift nothing, yet its vacuum step lies 0.26 ± 0.05 V from that of the stack with no layer, for an unknown cause. So the zero of these shifts is unsure by about that much, and those from the blank were mostly more negative than the measured ones.", "threshold_shift_of_all_cells_V": {"mean": -0.665, "standard_error": 0.073, "cells": 128, "mean_from_the_stack_with_no_layer": -0.401}, "r2SCAN": {"vacuum_step_hafnia_less_silica_eV": -1.825, "slab_gap_eV": 2.348, "highest_filled_state_shares": {"O": 0.95, "Si": 0.04, "Hf": 0.01, "Pa": 0.0, "Ba": 0.0}, "lowest_empty_state_shares": {"O": 0.12, "Si": 0.0, "Hf": 0.02, "Pa": 0.86, "Ba": 0.0}, "threshold_shift_V": -0.029, "largest_force_left_eV_per_angstrom": 0.392, "dopants": {"Ba": {"effective_coordination_number": 6.04, "oxygen_bond_angstrom": 2.755, "share_of_its_oxygens_on_Si": 0.65, "share_of_its_oxygens_on_Hf": 0.48}, "Pa": {"effective_coordination_number": 4.93, "oxygen_bond_angstrom": 2.164, "share_of_its_oxygens_on_Si": 0.0, "share_of_its_oxygens_on_Hf": 0.9}}, "Si_O_Si_bridges": 42, "oxygens_on_one_Si": 12, "O_O_bonds": 0}, "structure_from_the_learned_potentials": {"cell_angstrom": [10.5, 10.5, 30.0], "elements": "O O O O O O O O O O Si O O Si O Si O Si Si Si O O Si O Si Si O O O O O O O O O Si Si Si Si O O O O Si Si Si Si O O O O O O Si O Si Si Si O Si Si O O O Si O O O O O O O Hf O O Hf O O O Hf Hf O Hf O Hf Hf Hf Hf O Hf O O Hf O O O Hf Hf Hf O O O O O O O O O O O O Hf Hf O Hf Hf O O O Hf O O Hf O O O O O Hf O O O O O O Hf O O Hf O O O O Hf O O Pa Pa Pa O Ba O Ba Ba O O O O O O O Ba O Pa O O", "tags": "0000001010011001100101110011100000010111111100110101001010111010101111111112112222111122112121221122222111122212112212111111212121221221221122221111111111111111111111", "positions_angstrom": [[5.554, 1.892, 6.307], [6.562, 4.452, 5.798], [10.26, 9.547, 7.744], [0.335, 1.472, 8.863], [4.855, 10.169, 7.671], [3.696, 0.195, 5.33], [1.121, 6.877, 12.558], [0.95, 10.071, 5.417], [3.952, 0.701, 13.983], [6.982, 8.707, 7.772], [5.445, 3.518, 6.601], [3.694, 10.1, 18.717], [4.43, 0.659, 11.347], [2.313, 3.588, 6.234], [0.058, 5.784, 8.01], [3.552, 7.112, 9.641], [3.032, 5.008, 12.532], [0.138, 5.9, 6.395], [1.889, 1.726, 8.466], [2.366, 8.054, 12.413], [4.656, 7.613, 8.576], [2.215, 6.884, 8.758], [2.734, 10.158, 17.347], [7.819, 3.214, 9.111], [2.177, 0.62, 5.791], [10.296, 10.442, 9.073], [8.758, 3.098, 11.366], [7.858, 5.703, 15.826], [9.699, 0.463, 12.615], [8.821, 9.131, 5.714], [3.919, 3.954, 6.143], [5.776, 3.847, 8.191], [0.394, 7.495, 6.045], [2.238, 0.575, 7.399], [6.264, 9.827, 5.531], [5.896, 0.015, 11.306], [7.304, 8.705, 6.159], [3.298, 1.734, 11.179], [0.969, 6.012, 9.308], [9.522, 8.35, 12.228], [2.212, 1.733, 12.397], [7.104, 5.245, 10.512], [3.087, 7.976, 10.934], [3.156, 4.684, 10.994], [7.601, 5.665, 6.241], [6.919, 4.729, 8.995], [10.425, 9.753, 11.953], [2.072, 2.608, 14.84], [7.612, 5.646, 7.863], [4.13, 5.694, 10.168], [9.173, 5.46, 5.794], [1.313, 0.33, 14.746], [2.057, 3.175, 7.782], [10.387, 9.056, 6.201], [8.794, 0.628, 9.561], [5.102, 0.3, 6.187], [7.982, 4.54, 11.768], [5.566, 8.991, 8.537], [1.641, 4.812, 10.237], [2.47, 1.259, 14.008], [8.133, 2.017, 10.169], [7.103, 7.134, 5.704], [7.068, 4.236, 13.01], [1.957, 2.213, 5.368], [10.144, 6.927, 11.796], [1.336, 4.87, 5.884], [5.899, 9.461, 10.048], [9.205, 5.637, 12.164], [3.842, 3.227, 10.876], [10.438, 6.842, 10.224], [2.664, 1.333, 9.772], [6.882, 1.322, 11.018], [4.891, 9.453, 14.51], [6.7, 1.693, 18.868], [8.466, 6.911, 21.024], [1.357, 7.202, 23.137], [6.548, 10.431, 15.512], [4.809, 9.649, 20.909], [8.357, 5.836, 24.613], [10.107, 4.536, 24.242], [4.859, 1.952, 23.14], [4.859, 5.833, 24.609], [10.279, 0.328, 20.51], [8.333, 1.403, 20.99], [6.539, 6.988, 16.667], [6.393, 0.57, 20.578], [6.605, 9.785, 24.239], [6.61, 4.54, 24.24], [10.033, 1.63, 19.002], [1.271, 2.98, 19.0], [6.606, 8.313, 22.847], [9.802, 9.322, 19.402], [1.356, 1.951, 23.141], [1.209, 6.954, 20.969], [1.356, 8.642, 24.662], [8.355, 0.583, 24.616], [5.08, 8.386, 19.283], [8.413, 2.866, 19.386], [10.105, 9.787, 24.24], [3.108, 3.062, 22.856], [10.107, 3.063, 22.854], [8.354, 8.642, 24.659], [4.86, 3.393, 24.666], [1.445, 4.429, 20.561], [9.63, 3.019, 15.204], [4.976, 6.918, 21.003], [0.213, 5.827, 15.419], [4.854, 0.583, 24.612], [10.107, 8.312, 22.85], [3.107, 8.314, 22.85], [9.379, 0.421, 16.403], [8.356, 7.201, 23.135], [0.956, 8.167, 19.214], [5.717, 8.782, 17.418], [4.856, 7.201, 23.135], [3.108, 4.536, 24.242], [1.532, 9.667, 20.586], [1.358, 5.832, 24.61], [6.458, 6.852, 18.849], [6.77, 5.852, 20.54], [7.701, 3.851, 17.784], [0.8, 3.444, 17.113], [0.505, 1.72, 16.028], [1.553, 9.02, 17.498], [8.358, 3.394, 24.666], [5.387, 2.746, 16.079], [10.104, 5.784, 22.654], [10.366, 6.585, 18.71], [8.357, 1.95, 23.142], [3.132, 3.783, 18.71], [1.356, 3.39, 24.67], [3.1, 0.535, 22.655], [8.271, 8.235, 16.725], [3.107, 5.786, 22.656], [10.103, 0.534, 22.657], [3.188, 0.343, 20.589], [4.857, 8.641, 24.663], [6.604, 0.535, 22.656], [10.065, 5.643, 20.488], [4.723, 1.74, 20.966], [1.354, 0.582, 24.614], [6.609, 5.785, 22.652], [6.61, 3.064, 22.853], [3.106, 9.788, 24.24], [3.199, 7.247, 19.104], [6.126, 9.88, 12.761], [3.265, 5.466, 20.244], [9.521, 4.795, 16.601], [7.563, 10.079, 17.264], [8.168, 4.354, 20.695], [0.724, 4.081, 13.25], [3.467, 8.11, 13.555], [0.104, 8.528, 15.244], [5.005, 5.23, 14.116], [3.619, 9.771, 16.096], [0.324, 9.675, 10.352], [1.414, 9.372, 12.556], [1.498, 1.704, 20.797], [1.964, 1.124, 17.57], [5.725, 7.619, 14.999], [5.186, 5.419, 16.888], [7.69, 1.626, 13.8], [6.915, 9.54, 19.485], [5.354, 3.534, 17.782], [5.34, 4.498, 19.862], [10.033, 4.108, 19.103]]}, "structure_after_r2SCAN": {"cell_angstrom": [10.5, 10.5, 30.0], "elements": "O O O O O O O O O O Si O O Si O Si O Si Si Si O O Si O Si Si O O O O O O O O O Si Si Si Si O O O O Si Si Si Si O O O O O O Si O Si Si Si O Si Si O O O Si O O O O O O O Hf O O Hf O O O Hf Hf O Hf O Hf Hf Hf Hf O Hf O O Hf O O O Hf Hf Hf O O O O O O O O O O O O Hf Hf O Hf Hf O O O Hf O O Hf O O O O O Hf O O O O O O Hf O O Hf O O O O Hf O O Pa Pa Pa O Ba O Ba Ba O O O O O O O Ba O Pa O O", "tags": "0000001010011001100101110011100000010111111100110101001010111010101111111112112222111122112121221122222111122212112212111111212121221221221122221111111111111111111111", "positions_angstrom": [[5.554, 1.892, 6.307], [6.562, 4.452, 5.798], [10.26, 9.547, 7.744], [0.335, 1.472, 8.863], [4.855, 10.169, 7.671], [3.696, 0.195, 5.33], [1.185, 6.817, 12.597], [0.95, 10.071, 5.417], [4.194, 0.558, 13.939], [6.982, 8.707, 7.772], [5.445, 3.518, 6.601], [4.358, 10.039, 18.773], [4.5, 0.605, 11.288], [2.313, 3.588, 6.234], [0.058, 5.784, 8.01], [3.573, 7.07, 9.627], [3.107, 4.993, 12.473], [0.138, 5.9, 6.395], [1.889, 1.726, 8.466], [2.458, 7.96, 12.44], [4.656, 7.613, 8.576], [2.22, 6.873, 8.77], [3.342, 10.075, 17.44], [7.829, 3.218, 9.117], [2.177, 0.62, 5.791], [10.296, 10.442, 9.073], [8.768, 3.101, 11.385], [8.793, 5.901, 16.062], [9.85, 0.446, 12.633], [8.821, 9.131, 5.714], [3.919, 3.954, 6.143], [5.776, 3.847, 8.191], [0.394, 7.495, 6.045], [2.238, 0.575, 7.399], [6.264, 9.827, 5.531], [5.973, -0.013, 11.263], [7.304, 8.705, 6.159], [3.375, 1.688, 11.142], [0.987, 5.979, 9.304], [9.622, 8.336, 12.243], [2.36, 1.654, 12.415], [7.133, 5.241, 10.518], [3.162, 7.894, 10.961], [3.213, 4.64, 10.936], [7.601, 5.665, 6.241], [6.919, 4.729, 8.995], [10.544, 9.718, 11.962], [2.439, 2.554, 14.823], [7.612, 5.646, 7.863], [4.17, 5.635, 10.083], [9.173, 5.46, 5.794], [1.602, 0.283, 14.798], [2.057, 3.175, 7.782], [10.387, 9.056, 6.201], [8.807, 0.631, 9.576], [5.102, 0.3, 6.187], [8.0, 4.553, 11.787], [5.566, 8.991, 8.537], [1.683, 4.767, 10.212], [2.737, 1.18, 13.99], [8.156, 2.029, 10.172], [7.103, 7.134, 5.704], [7.084, 4.268, 13.041], [1.957, 2.213, 5.368], [10.208, 6.892, 11.832], [1.336, 4.87, 5.884], [5.971, 9.444, 10.019], [9.256, 5.609, 12.201], [3.904, 3.185, 10.843], [10.484, 6.795, 10.26], [2.663, 1.321, 9.771], [6.936, 1.318, 11.051], [5.169, 9.297, 14.413], [7.475, 1.696, 19.12], [9.295, 6.716, 21.134], [2.217, 6.972, 23.258], [6.872, 10.192, 15.239], [5.639, 9.456, 20.968], [9.216, 5.607, 24.734], [10.967, 4.307, 24.363], [5.719, 1.723, 23.261], [5.719, 5.604, 24.73], [11.128, 0.16, 20.639], [9.19, 1.207, 21.112], [7.142, 6.95, 16.587], [7.224, 0.388, 20.684], [7.465, 9.556, 24.36], [7.47, 4.311, 24.361], [10.853, 1.449, 19.116], [2.113, 2.798, 19.047], [7.465, 8.084, 22.968], [10.604, 9.062, 19.74], [2.216, 1.722, 23.262], [2.08, 6.719, 21.089], [2.216, 8.412, 24.783], [9.215, 0.354, 24.738], [5.848, 8.216, 19.322], [9.253, 2.704, 19.551], [10.965, 9.558, 24.361], [3.968, 2.833, 22.977], [10.967, 2.834, 22.975], [9.214, 8.413, 24.78], [5.72, 3.164, 24.788], [2.306, 4.225, 20.68], [10.168, 3.124, 15.448], [5.802, 6.722, 21.114], [1.016, 5.805, 15.608], [5.713, 0.354, 24.733], [10.967, 8.083, 22.971], [3.967, 8.085, 22.971], [9.707, 0.556, 16.505], [9.216, 6.972, 23.256], [1.756, 7.998, 19.378], [6.176, 8.593, 17.408], [5.716, 6.972, 23.256], [3.968, 4.307, 24.363], [2.393, 9.467, 20.728], [2.218, 5.603, 24.732], [7.202, 6.708, 18.885], [7.587, 5.704, 20.608], [8.478, 3.87, 18.057], [1.52, 3.353, 17.221], [0.953, 1.699, 16.139], [2.176, 8.933, 17.657], [9.218, 3.164, 24.788], [6.601, 2.064, 16.546], [10.964, 5.555, 22.776], [11.149, 6.397, 18.849], [9.217, 1.721, 23.263], [3.964, 3.697, 18.788], [2.216, 3.161, 24.791], [3.959, 0.306, 22.777], [8.642, 8.462, 16.628], [3.967, 5.556, 22.777], [10.962, 0.305, 22.778], [4.024, 0.157, 20.706], [5.716, 8.412, 24.784], [7.464, 0.306, 22.777], [10.894, 5.427, 20.637], [5.58, 1.529, 21.116], [2.214, 0.353, 24.735], [7.468, 5.556, 22.773], [7.47, 2.834, 22.974], [3.965, 9.559, 24.361], [3.977, 7.081, 19.222], [6.25, 9.76, 12.658], [4.054, 5.313, 20.391], [10.353, 4.85, 16.868], [7.766, 10.272, 17.072], [9.002, 4.187, 20.858], [0.876, 4.009, 13.268], [3.579, 7.968, 13.588], [0.468, 8.463, 15.374], [4.962, 5.34, 14.156], [4.121, 9.696, 16.119], [0.369, 9.68, 10.346], [1.529, 9.3, 12.567], [2.364, 1.518, 20.882], [2.585, 1.042, 17.607], [6.103, 7.458, 14.98], [6.052, 5.128, 16.786], [7.886, 1.653, 13.762], [7.557, 9.535, 19.309], [6.256, 3.407, 17.925], [6.139, 4.36, 19.98], [10.878, 3.916, 19.272]]}, "run_times": ["melt and quench of 2 cells with the learned potential PET-MAD, 64 runs (166 atoms): 2,533 to 7,048 s each on 4 vCPUs (AMD EPYC, Intel Xeon).", "r²SCAN relaxation, 128 runs (166 atoms): 292 to 1,799 s each on 16 vCPUs (AMD EPYC, Intel Xeon).", "HSE06 single point, 4 runs (166 atoms): 450 to 884 s each on 16 vCPUs (AMD EPYC, Intel Xeon)."]}